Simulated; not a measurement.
{"formula": "NiV3(PO4)6", "space_group": "P1", "property": "refractive index and optical absorption", "method": {"name": "r²SCAN+U by independent particles, moved to HSE06's gap, without excitons, local fields, phonons or spin–orbit coupling", "program": "dft", "known_error": "We have no test on magnets, and in our tests on 54 other crystals with direct gaps over 1.2 eV, it missed the refractive index measured below the gap by 3% on average."}, "notes": ["HSE06 can hold up moments and open a false gap in a compound that is really a metal, as many with one d electron or a mixed valence are.", "The onsets share the error of HSE06's gap. In our tests on 44 magnetic insulators of 3d metals, HSE06 missed the measured gap, mostly an edge of absorption, by 0.7 eV on average, and was usually too wide.", "Coordinates of k are in the reciprocal axes of the conventional cell.", "The remaining notes are on the crystal's structure and ground state.", "In our tests on oxides, the gap in r²SCAN with a U missed measured ones by 0.5 eV on average, and was about as often too wide as too narrow.", "r²SCAN+U can choose the wrong magnetic order, or give one to a crystal that really has none.", "With a U, an order of the d orbitals can distort a crystal far more than it really does."], "caution": "Some of these results are doubtful; see the notes after them.", "structure": {"cell": {"a": 8.195, "b": 8.241, "c": 8.537, "alpha": 61.47, "beta": 89.79, "gamma": 60.5}, "sites": [["Ni", "1a", 0, 0, 0], ["V", "1a", 0.2161, 0.5616, 0.6549], ["V", "1a", 0.4918, 0.0112, 0.4852], ["V", "1a", 0.7108, 0.5732, 0.1382], ["P", "1a", 0.1052, 0.0693, 0.3093], ["P", "1a", 0.3221, 0.0672, 0.8227], ["P", "1a", 0.3811, 0.5059, 0.3152], ["P", "1a", 0.604, 0.5118, 0.8162], ["P", "1a", 0.8241, 0.7956, 0.3127], ["P", "1a", 0.8843, 0.7929, 0.8181], ["O", "1a", 0.0861, 0.6546, 0.7982], ["O", "1a", 0.1286, 0.0445, 0.1443], ["O", "1a", 0.1484, 0.8619, 0.49], ["O", "1a", 0.1613, 0.0256, 0.8392], ["O", "1a", 0.1954, 0.6702, 0.1571], ["O", "1a", 0.2553, 0.1223, 0.3377], ["O", "1a", 0.2562, 0.2903, 0.8025], ["O", "1a", 0.3563, 0.4853, 0.5008], ["O", "1a", 0.3636, 0.0973, 0.6382], ["O", "1a", 0.4431, 0.4689, 0.7973], ["O", "1a", 0.4663, 0.2756, 0.345], ["O", "1a", 0.5141, 0.8887, 0.9853], ["O", "1a", 0.5298, 0.7385, 0.6357], ["O", "1a", 0.5481, 0.5469, 0.2822], ["O", "1a", 0.5871, 0.544, 0.9816], ["O", "1a", 0.6229, 0.9167, 0.3406], ["O", "1a", 0.7304, 0.9053, 0.6372], ["O", "1a", 0.8022, 0.3376, 0.8376], ["O", "1a", 0.8263, 0.6295, 0.274], ["O", "1a", 0.8344, 0.9783, 0.1534], ["O", "1a", 0.8631, 0.617, 0.9802], ["O", "1a", 0.8642, 0.9697, 0.8436], ["O", "1a", 0.901, 0.2701, 0.2728], ["O", "1a", 0.986, 0.6545, 0.497]], "relaxed_in": "r²SCAN+U (U = 2.4 eV on Ni and 1 eV on V)", "starting_structure": "a calculated one from the Materials Project"}, "values": {"refractive_index_at_long_wavelengths": 2.21, "electronic_permittivity": 4.9, "refractive_index_at_589_nm": 2.62, "refractive_index_at_589_nm_by_polarisation": {"at 53° from b": 2.39, "at 8° from c": 2.69, "at 17° from a": 2.77}, "birefringence_at_long_wavelengths": 0.136, "birefringence_at_589_nm": 0.376, "abbe_number": null, "onset_of_direct_absorption_at_1_per_μm_eV": 1.97, "onset_above_band_gap_eV": 0.07, "onset_of_direct_absorption_at_10_per_μm_eV": 2.45, "direct_absorption_at_589_nm_per_μm": 3.1, "efficiency_of_an_ideal_solar_cell_0.5_μm_thick_by_direct_absorption_percent": 22.2}, "ground_state": {"method": "r²SCAN+U", "program": "dft", "energy_above_hull_meV_per_atom": 60, "magnetic_order": "ferromagnetic"}, "notes_on_the_results": {"notes": ["Every transition is moved up by 1.43 eV, which makes the least direct gap 1.90 eV, as in HSE06. That is also its band gap, to within 0.02 eV.", "The transition across r²SCAN+U's least direct gap, at the zone-boundary point k = (0, 0.5, 0), is weak: its Kane energy 2|p|²/m is 0.01 eV, as a mean over polarisations. The first transition at that point whose mean Kane energy is 1 eV or more lies 2.00 eV higher.", "Some polarisation reaches 1 per μm at 1.91 eV, and at 2.10 eV all of them do, a spread of 0.19 eV. The first polarisation lies at 49° from c and the last at 33° from b, 49° apart.", "Up to 9 eV, the mean ε₂, smoothed by 0.1 eV, has peaks of 2.3 at 2.5 eV, 7.9 at 3.8 eV and 1.9 at 7.7 eV.", "Light of 589 nm lies above the direct gap, so the index there is the real part of a complex one, which we haven't tested and which can change fast with the wavelength. The mean index doesn't rise from 656 nm to 486, where it is 2.51 and 2.50, so it has no Abbe number.", "Sunlight (AM1.5G) offers 17.2 mA/cm² above the band gap of 1.89 eV, of which a film 500 nm thick on a mirror, with no reflection at its front, absorbs 15.2. With only the radiative loss of a perfect absorber with that gap, a film's efficiency would be 22.2%. That is as uncertain as the absorption near the edge.", "The shift exceeds the gap that it corrects, so the strength of the absorption near the edge is uncertain. Where that absorption is strong, the index is uncertain too, even at long wavelengths. In a magnet one shift for all transitions is crude, and those within an ion's own shell, which colour many such crystals, are missing.", "The remaining notes are on the crystal's structure and ground state.", "The crystal's relaxation began in space group R3 with 34 atoms in the primitive cell, and didn't keep that symmetry.", "The spins lie 8.2 Å or more apart and hardly couple, so they would be paramagnetic at all but the lowest temperatures."]}, "run_times": {"this_property": ["HSE06 single point with band energies (34 atoms, 3×3×3 k-mesh, bands at 9 k-points, spin-polarised): 3.5 min on 16 vCPUs (AMD EPYC).", "r²SCAN+U single point with independent-particle optics (34 atoms, 5×5×5 k-mesh, 230 bands, k·p interpolation between the k-points, spin-polarised): 6.4 min on 16 vCPUs (AMD EPYC).", "r²SCAN+U single point with independent-particle optics (34 atoms, 5×5×5 k-mesh, 1 k-point for the optics, 59 empty bands, spin-polarised): 6.7 min on 16 vCPUs (AMD EPYC).", "Together these used 4.4 vCPU-hours."]}}